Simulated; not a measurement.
{"formula": "Co2TiAl", "space_group": "Fm-3m", "property": "surface energy and work function", "of": {"face": "(1 1 1)", "terminations": ["Ti, with Co at 0.84 Å beneath it as cut", "Co, with Al at 0.84 Å beneath it as cut"]}, "method": {"name": "r²SCAN on a slab", "program": "dft", "known_error": "In our r²SCAN tests on four faces of Fe and Ni, work functions were 0.25 to 1.0 eV too low, and Fe's mean surface energy matched measurement; other magnets' are untested."}, "notes": ["Those differ slightly, which adds to the error of any difference between the runs, and can by itself fail a check.", "The slab was started in the crystal's magnetic order, and no other was tried at the face.", "The surface stress is rough: in our test on one face of a metal, it went from 0.8 to 1.9 N/m with the mesh and the thickness.", "The moments are sizes, for each element's outermost atoms, however deep those lie. Each is within a sphere whose radius is about 0.4 of its atom's shortest bond, so a change in that bond at the face changes the value by that alone.", "The slab's two sides differ, so its energy and stress are their means, and any pair of numbers is in the order of the terminations.", "The slab is bare and stoichiometric. A learned potential (PET-OMat) chose its cut and starting positions, from which r²SCAN relaxed it, with its middle held. A reconstruction may have been missed, and no other thickness was tried.", "The remaining notes are on the crystal's structure and ground state.", "r²SCAN can give a metal moments that are too large, or that the real one lacks, and can choose the wrong order."], "caution": "The crystal's structure or ground state is in some doubt; see the notes after the results.", "values": {"mean_surface_energy_J_per_m2": 2.86, "work_function_eV": [3.06, 3.81], "mean_tensile_surface_stress_averaged_over_directions_N_per_m": 2.1, "outer_atoms_move_out_from_slab_middle_A": [{"Ti": -0.13}, {"Co": -0.2}], "moment_within_spheres_of_topmost_atoms_μB": [{"Co": 0.89}, {"Co": 1.53}], "their_moment_within_spheres_in_the_crystal_μB": [{"Co": 1.11}, {"Co": 1.11}]}, "structure": {"cell": {"a": 5.82}, "sites": [["Co", "8c", 0.25, 0.25, 0.25], ["Ti", "4a", 0, 0, 0], ["Al", "4b", 0.5, 0.5, 0.5]], "relaxed_in": "r²SCAN", "starting_structure": "a calculated one from the Materials Project", "slab": {"atoms": 32, "thickness_A": 13.4, "surface_cell": {"a": 4.16, "b": 7.05, "gamma": 90.0}}}, "ground_state": {"method": "r²SCAN", "program": "dft", "energy_above_hull_meV_per_atom": 0, "magnetic_order": "antiferromagnetic"}, "notes_on_the_results": {"notes": ["The cut breaks 27.3 Co–Ti (2.52 Å), 20.5 Co–Co (2.85 to 2.94 Å), 20.5 Ti–Al (2.85 to 2.94 Å) and 13.6 Co–Al (2.52 Å) bonds per nm², for the two new faces together.", "Another cut of this face gives 3.01 J/m².", "Another cut of this face gives 2.91 J/m², as the mean of its two sides.", "The remaining notes are on the crystal's structure and ground state.", "In its magnetic order, a distortion strains the crystal by up to 2.2%, which is averaged out in the structure that is given."]}, "run_times": {"this_property": ["The learned potential PET-OMat, first guess at the structure, which DFT may not use (8 atoms): 9 s on 4 vCPUs (AMD EPYC).", "The learned potential PET-OMat, screening and relaxations of candidate slabs, 3 runs (at most 96 atoms): from 35 s (1 face) to 88 s (7 faces) on 16 vCPUs (AMD EPYC), summing to 2.8 min.", "r²SCAN relaxation in a fixed cell, 4 runs (spin-polarised, cell with vacuum): from 24 s (16 atoms, 81 k-points, 5 steps) to 2.3 min (32 atoms, 54 k-points, 6 steps) on 16 vCPUs (AMD EPYC), summing to 4.6 min.", "r²SCAN single point, 11 runs (spin-polarised): from 13 s (8 atoms, 2,028 k-points) to 5.4 min (32 atoms, 104 k-points, cell with vacuum) on 16 vCPUs, summing to 18 min.", "r²SCAN relaxation in a fixed cell (64 atoms, 27 k-points, spin-polarised, cell with vacuum, 5 steps): 33 min on 16 vCPUs (AMD EPYC).", "r²SCAN relaxation in a fixed cell (32 atoms, 54 k-points, spin-polarised, cell with vacuum, 5 steps): 32 min on 32 vCPUs (AMD EPYC).", "r²SCAN relaxation in a fixed cell, with its SCF unconverged (32 atoms, 54 k-points, spin-polarised, cell with vacuum): 14 min on 16 vCPUs (AMD EPYC).", "Together these used 36 vCPU-hours.", "These runs were for 6 cuts of its faces together."]}}